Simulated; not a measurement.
{"material": "amorphous Ge₈Te₇₈Se₁₄", "family": "selector and phase-change alloys", "design": {"base": "Te", "second": "Ge", "second_percent": 8, "third": "Se", "third_percent": 14, "fourth": null, "fourth_percent": 0}, "nominal_atomic_percent": {"Ge": 8.0, "Se": 14.0, "Te": 78.0}, "method": "One cell of this glass, which learned potentials quenched from the melt and DFT then relaxed. One cell's values scatter about the glass's. The melts were cooled under a load, which was chosen to bring six trial glasses near their measured densities. So fast a quench leaves more disorder than a real glass has, and the composition may really crystallise or unmix. VASP then calculated the cells in r²SCAN+rVV10 at one k-point, without spin. A learned potential proposes how the ions follow a strain or a field, and directions in which it slides are pinned. That can leave one cell's modulus a fifth too high. The moduli are Voigt's averages, an upper bound. Neighbours are counted within 0.4 Å of the sum of their covalent radii but not across four-membered rings, and their means are over the atoms. The mean bond length averages each kind of bond's median. The formation energy is from the elements' crystals and molecules, with no correction. The electrons' responses are plain r²SCAN's. The spectrum is of independent electrons on a finer mesh, with the empty bands raised by HSE06's shift. Tauc's line is fitted where α is 100,000 to 400,000 per cm. The index is at 1550 nm, from that spectrum alone. The index leaves out the defects' absorption, below the Tauc gap or under 0.25 eV in r²SCAN. A nearly gapless cell's index can be a fifth from the others'.", "check_against_measurements": {"summary": "Against measurements on chalcogenide films and glasses, this method's mean error, and its root-mean-square error in a change, were: density 3% low and 4% (32 cases, and 1 with no value); Young's modulus 14% low and 20% (32 cases); index 7% high and 11% (18 cases); dielectric constant κ 4% high and 24% (8 cases, and 2 with no value); Tauc gap 22% low and 29% (27 cases). Over amorphous materials of all sorts, they were 1% high and 2% for 50 bond lengths, and 1% high and 13% for 53 coordination numbers. Between like materials the Tauc gap did no better than predicting no change. There were too few cases to judge dielectric constant κ. No formation energy or thermal conductivity was compared.", "properties": {"density": {"bar": "met", "least_change_taken_as_resolved": "10%"}, "Young's modulus": {"bar": "missed, with an error in a change of 20%, against a bar of 13% and 44% for predicting no change", "least_change_taken_as_resolved": "22%"}, "refractive index": {"bar": "missed, with an error in a change of 11%, against a bar of 3.5% and 22% for predicting no change", "least_change_taken_as_resolved": "13%"}, "mean bond length": {"bar": "missed, with an error in a change of 2.7% among films, against a bar of 2% and 22% for predicting no change", "least_change_taken_as_resolved": "4%"}, "mean coordination number": {"bar": "missed, with an error in a change of 13% (15% among films), against a bar of 10% and 69% for predicting no change", "least_change_taken_as_resolved": "17%"}}, "failed": {"Tauc gap, between like materials": "an error in a change of 29%, against a bar of 9% and 24% for predicting no change"}}, "atoms_in_the_cell": {"Ge": 8, "Se": 14, "Te": 78}, "density_g_per_cm3": 5.53, "youngs_modulus_gpa": 22.832, "mean_coordination": 2.28, "mean_bond_length_angstrom": 2.73, "formation_energy_ev_per_atom": 0.063, "bulk_modulus_gpa": 16.797, "shear_modulus_gpa": 8.965, "failures": [], "structure_from_the_learned_potential": {"cubic_cell_side_angstrom": 15.005, "positions_angstrom": {"Ge": [[4.987, 10.299, 0.685], [0.189, 8.658, 2.063], [4.659, 10.101, 3.727], [3.857, 4.614, 5.169], [7.322, 6.452, 4.692], [0.968, 5.252, 3.296], [1.176, 5.965, 14.74], [0.931, 11.238, 4.536]], "Se": [[7.237, 10.537, 14.948], [0.745, 13.572, 4.86], [1.305, 7.547, 3.848], [4.559, 12.013, 2.304], [3.088, 4.27, 2.954], [14.731, 4.963, 1.324], [3.527, 10.674, 13.862], [0.88, 10.923, 2.196], [4.485, 8.418, 2.052], [14.816, 5.434, 12.858], [6.936, 6.06, 10.098], [1.242, 8.327, 14.968], [9.736, 2.296, 5.559], [8.839, 6.391, 6.588]], "Te": [[9.577, 5.032, 1.696], [1.862, 14.22, 0.311], [10.255, 14.277, 8.328], [0.415, 14.552, 12.959], [7.024, 10.025, 4.944], [13.124, 2.497, 10.733], [8.438, 4.267, 11.343], [7.362, 4.248, 3.245], [12.524, 6.463, 10.018], [7.224, 1.463, 13.887], [0.297, 2.331, 13.24], [4.448, 5.638, 10.456], [5.506, 1.224, 2.27], [9.909, 9.888, 8.759], [7.052, 10.335, 11.677], [12.708, 2.084, 0.246], [10.467, 8.388, 6.376], [0.975, 7.404, 7.523], [11.1, 0.182, 11.741], [13.661, 1.114, 6.425], [13.25, 13.812, 8.049], [9.434, 13.32, 12.975], [0.018, 1.289, 1.96], [2.989, 10.176, 5.732], [7.137, 13.125, 11.461], [7.409, 0.277, 7.993], [13.256, 7.638, 12.879], [6.604, 9.491, 9.004], [6.927, 3.967, 7.479], [3.666, 0.518, 11.547], [3.549, 14.904, 7.478], [6.688, 12.545, 7.855], [5.594, 2.666, 5.387], [0.821, 6.103, 9.981], [10.989, 9.789, 12.625], [14.932, 0.674, 9.571], [4.224, 13.201, 14.032], [13.847, 10.058, 5.744], [1.944, 4.112, 6.911], [7.039, 7.532, 13.74], [7.982, 12.923, 1.267], [11.706, 0.76, 4.544], [12.669, 11.675, 10.758], [3.839, 9.268, 9.548], [4.05, 7.379, 12.868], [3.444, 11.845, 10.429], [6.19, 1.903, 11.255], [12.419, 6.962, 4.295], [12.014, 4.99, 7.685], [9.988, 7.633, 10.516], [13.786, 14.01, 2.962], [11.688, 4.449, 3.396], [1.891, 12.86, 8.347], [0.754, 8.803, 11.297], [11.513, 14.609, 0.853], [4.46, 3.264, 8.702], [2.145, 2.808, 10.989], [8.186, 8.325, 3.118], [4.492, 1.279, 14.653], [11.253, 5.893, 13.961], [9.38, 12.147, 6.646], [14.67, 4.071, 5.184], [4.907, 6.964, 5.623], [10.993, 2.736, 8.903], [4.755, 13.716, 5.3], [3.635, 5.155, 14.451], [9.767, 8.086, 14.734], [9.099, 0.622, 1.95], [14.737, 11.345, 12.527], [3.195, 0.18, 3.459], [12.317, 11.316, 14.74], [14.846, 9.732, 8.731], [10.421, 2.412, 13.25], [8.053, 0.455, 5.206], [12.561, 8.579, 2.056], [12.173, 12.234, 5.319], [10.365, 11.658, 1.867], [7.263, 4.784, 13.872]]}}, "structure_relaxed_by_dft": {"cubic_cell_side_angstrom": 15.176, "positions_angstrom": {"Ge": [[5.032, 10.566, 0.72], [0.268, 8.761, 2.002], [4.705, 10.256, 3.736], [3.972, 4.762, 5.155], [7.446, 6.59, 4.809], [1.087, 5.368, 3.166], [1.174, 6.068, 14.77], [0.963, 11.355, 4.548]], "Se": [[7.366, 10.792, 0.169], [0.699, 13.669, 5.007], [1.337, 7.637, 3.823], [4.568, 12.215, 2.377], [3.251, 4.446, 2.903], [15.0, 4.997, 1.211], [3.658, 10.906, 14.009], [0.936, 11.049, 2.19], [4.562, 8.616, 2.02], [14.933, 5.451, 12.929], [6.98, 6.021, 10.184], [1.386, 8.417, 15.085], [9.876, 2.467, 5.487], [9.056, 6.363, 6.636]], "Te": [[9.711, 5.146, 1.7], [1.934, 14.572, 0.557], [10.831, 13.833, 9.052], [0.341, 14.703, 13.392], [7.083, 10.252, 4.929], [13.029, 2.307, 10.947], [8.407, 4.325, 11.612], [7.354, 4.407, 3.316], [12.356, 6.264, 10.306], [7.206, 1.75, 14.066], [14.997, 2.236, 13.596], [4.476, 5.677, 10.448], [5.703, 1.115, 2.414], [9.938, 9.892, 8.787], [7.313, 10.496, 11.702], [12.757, 2.04, 0.13], [10.576, 8.394, 6.468], [0.726, 7.39, 7.523], [11.681, 14.949, 12.074], [13.586, 1.192, 6.551], [13.397, 14.014, 8.001], [9.495, 13.396, 13.39], [0.015, 1.116, 2.072], [3.019, 10.283, 5.732], [7.825, 13.279, 11.187], [7.423, 0.621, 8.192], [13.378, 7.631, 13.055], [6.605, 9.612, 9.186], [6.926, 3.973, 7.592], [3.566, 0.696, 12.007], [3.512, 14.929, 7.627], [6.995, 13.01, 8.052], [5.751, 2.756, 5.344], [0.765, 6.157, 10.011], [11.336, 9.956, 12.763], [0.175, 1.161, 9.589], [4.354, 13.452, 14.198], [14.099, 10.069, 5.663], [1.868, 4.326, 6.777], [6.924, 7.785, 13.699], [7.962, 13.279, 1.002], [11.766, 0.856, 4.49], [13.003, 12.237, 10.994], [3.828, 9.385, 9.81], [4.085, 7.467, 12.868], [3.212, 11.946, 10.612], [6.034, 2.031, 11.423], [12.576, 7.109, 4.253], [12.096, 4.814, 7.943], [10.015, 7.793, 10.727], [13.896, 14.067, 3.216], [11.826, 4.597, 3.395], [1.844, 12.866, 8.399], [0.468, 8.719, 11.311], [11.613, 14.24, 0.997], [4.465, 3.226, 8.77], [2.013, 2.864, 10.893], [8.265, 8.466, 3.202], [4.541, 1.294, 14.991], [11.24, 5.95, 14.258], [9.585, 12.388, 6.811], [15.015, 3.913, 4.905], [5.011, 7.111, 5.725], [10.928, 2.571, 9.026], [4.878, 13.938, 5.455], [3.572, 5.167, 14.371], [9.875, 8.31, 14.742], [9.568, 0.772, 1.75], [15.074, 11.473, 12.839], [3.308, 0.249, 3.603], [13.125, 11.081, 14.812], [14.768, 9.741, 8.788], [10.753, 2.316, 13.218], [8.165, 0.614, 5.489], [12.82, 8.579, 1.931], [12.033, 11.789, 4.903], [10.192, 12.049, 2.225], [7.248, 4.979, 14.091]]}}, "run_times": ["melt and quench on a learned NEP in LAMMPS, and an anneal on PET-MAD-S 1.6, 6 runs (100 atoms): 946 to 1,174 s each on 4 vCPUs (AMD EPYC).", "r²SCAN+rVV10 relaxation in VASP, 6 runs (100 atoms): 1,436 to 2,438 s each on 16 vCPUs (AMD EPYC).", "a step, with no result, 4 runs: 97 to 20,696 s each on 16 vCPUs (AMD EPYC).", "r²SCAN+rVV10 elastic constants in VASP, 6 runs (100 atoms): 1,070 to 2,060 s each on 16 vCPUs (AMD EPYC, Intel Xeon).", "HSE06 levels in VASP, 4 runs (100 atoms): 202 to 277 s each on 16 vCPUs (AMD EPYC, Intel Xeon).", "r²SCAN optical spectrum in VASP, 4 runs (100 atoms): 676 to 911 s each on 16 vCPUs (AMD EPYC, Intel Xeon)."]}